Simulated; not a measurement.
{"formula": "MnV3S6", "space_group": "P6_322", "property": "electric field gradients and quadrupole couplings", "method": {"name": "r²SCAN", "program": "dft", "known_error": "In our tests on 74 crystals, none a known magnet or with a U, 83 quadrupole couplings lay typically 10% from the measured ones, but small ones can be far off, and in four salts with nearly degenerate d orbitals Fe's Mössbauer splittings were mostly 1.6 to 3 times too large."}, "notes": ["The gradients are for atoms at rest. Vzz is the tensor's principal value of largest size. A coupling is the size of eQVzz/h, for the isotope's tabulated quadrupole moment Q (Stone, IAEA, INDC(NDS)-0833, 2021). A site's number counts its element's sites in the structure's order.", "The remaining notes are on the crystal's structure and ground state.", "Without a U, r²SCAN can turn an insulating sulfide or selenide with moments into a metal, as r²SCAN did GaV₄S₈ in our tests, though most such metals had no gap in HSE06 either.", "r²SCAN can give a metal moments that are too large, or that the real one lacks, and can choose the wrong order."], "caution": "Some of these results are doubtful; see the notes after them.", "values": {"sites": {"Mn": {"Vzz_1e21_V_per_m2": -2.3, "asymmetry": 0.09, "isotope": "55Mn", "quadrupole_coupling_size_MHz": 18.4, "highest_NQR_line_MHz": 5.51}, "V1": {"Vzz_1e21_V_per_m2": -3.67, "asymmetry": 0.28, "Vzz_axis": "along c", "isotope": "51V", "quadrupole_coupling_size_MHz": 4.61, "highest_NQR_line_MHz": 0.981}, "V2": {"Vzz_1e21_V_per_m2": -3.65, "asymmetry": 0.37, "Vzz_axis": "along c", "isotope": "51V", "quadrupole_coupling_size_MHz": 4.59, "highest_NQR_line_MHz": 0.97}, "S": {"Vzz_1e21_V_per_m2": -3.32, "asymmetry": 0.72, "isotope": "33S", "quadrupole_coupling_size_MHz": 5.57, "highest_NQR_line_MHz": 3.02}}}, "structure": {"cell": {"a": 5.626, "c": 12.377}, "sites": [["Mn", "2c", "1/3", "2/3", 0.25], ["V", "2a", 0, 0, 0], ["V", "4f", "1/3", "2/3", 0.5006], ["S", "12i", 0.0013, 0.333, 0.6178]], "relaxed_in": "r²SCAN", "starting_structure": "a guess, made by putting other elements into another crystal's structure, and relaxing or resizing it with learned potentials"}, "ground_state": {"method": "r²SCAN", "program": "dft", "energy_above_hull_meV_per_atom": 39, "magnetic_order": "antiferromagnetic"}, "notes_on_the_results": {"notes": ["By Löwdin's projections, V1's d orbitals hold 3.86 electrons, and dxy + dx²−y² − (dxz + dyz)/2 − dz² is −0.04, with z along the axis of Vzz; V2's d orbitals hold 3.86 electrons, and dxy + dx²−y² − (dxz + dyz)/2 − dz² is −0.06, with z along the axis of Vzz. These counts move charge from anions to cations, so they compare only between sites with like neighbours, and to about 0.03 electron. A positive imbalance makes Vzz more positive, but uneven p orbitals, which aren't counted, often outweigh it.", "At Mn and S, a coarser mesh of k-points may change the gradient by up to a quarter, or by 0.04 × 10²¹ V/m² where it is small.", "The gradients are those of the magnetic state, whose order, uneven filling of the orbitals or slight distortion can give a site a gradient or an asymmetry that the structure's symmetry forbids. Where it makes a site's atoms differ, the largest is given. Vzz runs from −3.32 to −2.75 at S. An NQR line leaves out the hyperfine field of that order, which would split it.", "The remaining notes are on the crystal's structure and ground state.", "In its magnetic order, a distortion shifts atoms by up to 0.01 Å, which is averaged out in the structure that is given."]}, "run_times": {"this_property": ["r²SCAN single point with electric field gradients, 2 runs (40 atoms, spin-polarised): 3.0 min (90 k-points) and 4.2 min (144 k-points) on 16 vCPUs (AMD EPYC).", "r²SCAN single point (40 atoms, 200 k-points, spin-polarised): 8.6 min on 16 vCPUs (AMD EPYC).", "Together these used 4.2 vCPU-hours."]}}